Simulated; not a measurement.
{"title": "Ligand's removal by adsorbed hydrogen, on bare Pt(111): first HCl dissociates at a bond to H; and in this step the two parts join again and leave", "sort": "ligand's removal by adsorbed hydrogen", "process": "Steps of this sort occur in the reducing step of a metal's deposition. These molecules and this surface are one of many combinations that were calculated for comparison, and need not be a working process.", "equation": "Cl* + H* → HCl", "notation": "A star marks what is bound to the surface.", "surface": "bare Pt(111), carrying the product of HCl → Cl* + H*", "molecules": ["HCl, hydrogen chloride"], "series": [{"series": "on several surfaces: first HCl dissociates at a bond to H; and in this step the two parts join again and leave", "what_changes": "the surface", "here": "bare Pt(111)"}, {"series": "on bare Pt(111): first HL dissociates at a bond to H; and in this step the two parts join again and leave", "what_changes": "the ligand L", "here": "Cl"}], "method": {"slab": "The slab was cut from the bulk crystal, with 4 atomic layers. The lowest 2 are held at the bulk's places. The cell has r²SCAN+rVV10's own lattice constants. For this record DFT relaxed all but the 32 held atoms of the slab's 66 (Pt₆₄HCl), in a periodic cell of 11.10 by 11.10 Å at 120° (1.07 nm²) that is 22.5 Å high.", "dft": "Plane-wave PAW DFT in our DFT code, with a cutoff of 570 eV (around which the plane waves fade out), a 3×3 mesh of k-points centred on Γ, Gaussian smearing of 0.2 eV and a dipole correction. Each gas is one molecule in a box, at the same cutoff. Structures were converged on r²SCAN+rVV10's own forces, to 0.03 eV/Å unless a doubt says otherwise, by our optimiser, in which a learned potential only chooses the next point. Each energy is then a single point with a search for lower electronic states, magnetic ones included. The values in rev-vdW-DF2 and RPBE are such single points on r²SCAN+rVV10's structures, and not those methods' own minima or saddles. RPBE has no dispersion term, so can put a state that dispersion binds, as it does a large adsorbed molecule, far too high.", "search": "Paths were searched with the potential PET-MAD (PET-MAD-S 1.6, learned from r²SCAN without spin), with D3(BJ) added. From 1 choice of reacting atoms it relaxed 192 poses with the bonds half made, tried to climb from 4 of them to saddles, and drove the bonds from 20 other starts, and found 23 paths, repeats included. A second learned potential made 123 further searches for saddles. The path that is given began as the second potential's proposal. 4 of the lowest paths were then tried in DFT. The record gives one that runs downhill from the gas if there is one, and otherwise the lowest, preferring those without side reactions. Each saddle has a negative curvature in DFT, and was followed down on both sides. A lower path, or another reaction altogether, may exist.", "zero_point_terms": "They are harmonic, from the vibrations of 8 atoms at and around the reacting bonds, with all the others held. Each is for r²SCAN+rVV10's own states, and needn't suit a method whose value is between others.", "warnings": "The optimiser's points go through the program's interface for dynamics, which can warn of a trajectory's energy whenever the search jumps to an unrelated structure. A real change of electronic state at a given structure shows against its single point, and is then listed as a doubt."}, "known_errors": ["Too few measurements were found to check this sort of step. Against the barrier to H₂'s desorption from Cu(111), derived from experiments, r²SCAN+rVV10 was 0.10 eV too high (11% of its size). On the same structures the error was 0.01 eV (1%) in rev-vdW-DF2, 0.01 eV (1%) in RPBE.", "In 97 random steps of this kind, searched with one potential, a second search with twice the tries found a path more than 0.1 eV lower, or one with no barrier, in 16, where barriers averaged 0.9 eV. Three slower ones hadn't ended, and neither search can find a mechanism that wasn't among its routes.", "On our structures, mostly of non-metals, VASP's single points repeated 133 of r²SCAN+rVV10's barriers to 0.008 eV on average (1% of their mean size), and 159 reaction energies to 0.012 eV (1%). A finer k-mesh moved such values by under 0.01 eV on average (under 1%), and by 0.17 eV at most.", "Energies are electronic ones, extrapolated to no smearing, with no zero-point, thermal or entropy terms and no spin–orbit coupling. They hold for this slab and coverage, and the slab's size wasn't varied for this case."], "doubts": ["Some of these results are doubtful; see the notes after them."], "reacting_bonds": {"site_and_mechanism": "from neighbouring sites", "bonds_to_form": ["H66–Cl65"], "bonds_free_to_break_or_stay": ["H66–Pt55", "H66–Pt56", "H66–Pt60", "Cl65–Pt49", "Cl65–Pt61", "Cl65–Pt64"]}, "outcome": "One saddle was found on the path. The path's largest rise is from the path's start to the products apart.", "values": [{"quantity": "barrier", "definition": "The energy of the saddle less that of the path's start.", "eV": {"r²SCAN+rVV10": 0.94, "rev-vdW-DF2": 0.68, "RPBE": 0.43}, "agreement": "The slab's 2 methods with dispersion span 0.26 eV, or 28% of r²SCAN+rVV10's value.", "zero_point_term_to_add_eV": {"r²SCAN+rVV10": -0.04}}, {"quantity": "reverse barrier", "definition": "The energy of the saddle less that of the path's end.", "eV": {"r²SCAN+rVV10": 0.0, "rev-vdW-DF2": 0.0, "RPBE": 0.04}, "agreement": "The slab's 2 methods with dispersion span 0.00 eV.", "zero_point_term_to_add_eV": {"r²SCAN+rVV10": -0.02}}, {"quantity": "largest rise", "definition": "Each method's own largest rise from one state to a later one, between the reactants and the products, among the states that it calculated. In r²SCAN+rVV10 it's from the path's start to the products apart.", "eV": {"r²SCAN+rVV10": 1.29, "rev-vdW-DF2": 0.93, "RPBE": 0.43}, "agreement": "The slab's 2 methods with dispersion span 0.36 eV, or 28% of r²SCAN+rVV10's value.", "zero_point_term_to_add_eV": {"r²SCAN+rVV10": -0.04}}, {"quantity": "reaction energy", "definition": "The energy of the products apart less that of the surface before the step. It's negative where the step releases energy. The surface after was relaxed from this path's end, and may not be in its lowest form.", "eV": {"r²SCAN+rVV10": 1.26, "rev-vdW-DF2": 0.9, "RPBE": 0.15}, "agreement": "The slab's 2 methods with dispersion agree on the sign, and span 0.36 eV, or 29% of r²SCAN+rVV10's value. RPBE, without dispersion, has the same sign as r²SCAN+rVV10.", "zero_point_term_to_add_eV": {"r²SCAN+rVV10": 0.01}}, {"quantity": "reaction energy before anything leaves", "definition": "The energy of the path's end less that of the surface before the step.", "eV": {"r²SCAN+rVV10": 0.91, "rev-vdW-DF2": 0.65, "RPBE": 0.35}, "agreement": "The slab's 2 methods with dispersion agree on the sign, and span 0.26 eV, or 29% of r²SCAN+rVV10's value. RPBE, without dispersion, has the same sign as r²SCAN+rVV10.", "zero_point_term_to_add_eV": {"r²SCAN+rVV10": 0.03}}, {"quantity": "desorption energy of what leaves", "definition": "The energy of the products apart less that of the path's end. It includes the surface's relaxation afterwards, and no barrier to it was searched for.", "eV": {"r²SCAN+rVV10": 0.35, "rev-vdW-DF2": 0.25, "RPBE": -0.2}, "agreement": "The slab's 2 methods with dispersion agree on the sign, and span 0.10 eV, or 29% of r²SCAN+rVV10's value. RPBE, without dispersion, has the opposite sign to r²SCAN+rVV10.", "zero_point_term_to_add_eV": {"r²SCAN+rVV10": -0.02}}], "rate_constants": {"about": "log₁₀ of rates in s⁻¹ over one saddle at one site, by harmonic transition-state theory. Each takes its method's energies, and r²SCAN+rVV10's quantum vibrations of the atoms that the zero-point terms cover, with those under 50 cm⁻¹ raised to that. The spread is that of the methods with dispersion. It isn't the whole error, since tunnelling, other paths, anharmonic motion and the other atoms' entropy are left out. None is given where a barrier is too low for the theory, or from a molecule that the method binds by under 3kT. They haven't been checked against measurements, and aren't rates of growth or etching.", "tables": [{"of": "From the path's start over the saddle. The products lie above this saddle, so the whole step can be far slower.", "rates": [{"celsius": 100, "log10_per_second": {"r²SCAN+rVV10": 1.3, "rev-vdW-DF2": 4.8, "RPBE": 8.1}, "spread_in_decades": 3.5}, {"celsius": 200, "log10_per_second": {"r²SCAN+rVV10": 3.9, "rev-vdW-DF2": 6.7, "RPBE": 9.3}, "spread_in_decades": 2.8}, {"celsius": 300, "log10_per_second": {"r²SCAN+rVV10": 5.6, "rev-vdW-DF2": 7.9, "RPBE": 10.1}, "spread_in_decades": 2.3}, {"celsius": 400, "log10_per_second": {"r²SCAN+rVV10": 6.8, "rev-vdW-DF2": 8.8, "RPBE": 10.6}, "spread_in_decades": 2.0}]}]}, "notes": ["A separate search over sites and conformers found no product of this equation alone that lies more than 0.05 eV below this path's."], "states": {"about": "All of these are r²SCAN+rVV10's, unless a key names another method. An atom's number is its place in the cell, and a bonded neighbour is any atom within about 1.3 times the sum of the covalent radii, which at a saddle can be a mere contact. Energies count from the surface before the step, with any arriving gas far away. An imaginary wavenumber is from DFT's curvature along a direction that the optimiser's model gave, so its size is a lower limit. Stiff vibrations are the harmonic ones above 1300 cm⁻¹, of the atoms around the reacting bonds alone. Where a molecule has no bound empty level, its LUMO is a state of its box. A d band's centre is taken from 10 eV below the Fermi level to 5 eV above. The dipole is the whole cell's, and is positive where its positive end is on top.", "in_order": [{"state": "the surface before the step", "is": "a minimum", "energy_eV": 0.0, "lengths_Å": {"H66–Cl65": 4.9, "H66–Pt55": 1.85, "H66–Pt56": 1.85, "H66–Pt60": 1.85, "Cl65–Pt49": 2.45, "Cl65–Pt61": 2.47, "Cl65–Pt64": 2.47}, "bonded_neighbours_Å": {"Pt49": "Cl65 2.45, 9 Pt at 2.68 to 2.99", "Pt55": "H66 1.85, 9 Pt at 2.71 to 2.84", "Pt56": "H66 1.85, 9 Pt at 2.71 to 2.84", "Pt60": "H66 1.85, 9 Pt at 2.78 to 2.83", "Pt61": "Cl65 2.47, 9 Pt at 2.68 to 2.99", "Pt64": "Cl65 2.47, 9 Pt at 2.68 to 2.99", "Cl65": "Pt49 2.45, Pt64 2.47, Pt61 2.47", "H66": "Pt55 1.85, Pt60 1.85, Pt56 1.85"}, "bader_charges_e": {"Pt49": 0.05, "Pt55": -0.01, "Pt56": -0.01, "Pt60": -0.03, "Pt61": 0.05, "Pt64": 0.05, "Cl65": -0.32, "H66": -0.06}, "work_function_eV": 5.64, "d_band_centres_from_the_fermi_level_eV": {"Pt49": -2.7, "Pt55": -2.58, "Pt56": -2.58, "Pt60": -2.57, "Pt61": -2.7, "Pt64": -2.71}, "dipole_e_Å": 0.09}, {"state": "the path's start", "is": "a minimum", "energy_eV": -0.02, "lengths_Å": {"H66–Cl65": 4.32, "H66–Pt55": 5.75, "H66–Pt56": 5.07, "H66–Pt60": 3.32, "Cl65–Pt49": 3.7, "Cl65–Pt61": 4.56, "Cl65–Pt64": 2.46}, "stiff_vibrations_per_cm": [2320], "bonded_neighbours_Å": {"Pt49": "9 Pt at 2.73 to 2.83", "Pt55": "9 Pt at 2.74 to 2.80", "Pt56": "9 Pt at 2.68 to 2.82", "Pt60": "9 Pt at 2.68 to 2.83", "Pt61": "H66 1.54, 9 Pt at 2.70 to 2.89", "Pt64": "Cl65 2.46, 9 Pt at 2.66 to 2.99", "Cl65": "Pt52 2.46, Pt64 2.46, Pt63 2.47", "H66": "Pt61 1.54"}, "bader_charges_e": {"Pt49": -0.05, "Pt55": -0.04, "Pt56": -0.04, "Pt60": -0.03, "Pt61": -0.01, "Pt64": 0.06, "Cl65": -0.32, "H66": 0.04}, "work_function_eV": 5.61, "dipole_e_Å": 0.11, "other_bonds_since_the_reactants": "Pt52–Cl65, Pt61–H66 and Pt63–Cl65 formed"}, {"state": "the saddle", "is": "a saddle", "energy_eV": 0.92, "lengths_Å": {"H66–Cl65": 1.34, "H66–Pt55": 5.51, "H66–Pt56": 5.33, "H66–Pt60": 3.2, "Cl65–Pt49": 3.72, "Cl65–Pt61": 3.46, "Cl65–Pt64": 2.7}, "angles_deg": {"Pt55–H66–Cl65": 84, "Pt56–H66–Cl65": 110, "Pt60–H66–Cl65": 102, "Pt49–Cl65–H66": 57, "Pt61–Cl65–H66": 21, "Pt64–Cl65–H66": 74}, "imaginary_wavenumber_per_cm": 64, "stiff_vibrations_per_cm": [2100], "bonded_neighbours_Å": {"Pt49": "9 Pt at 2.76 to 2.81", "Pt55": "9 Pt at 2.77 to 2.79", "Pt56": "9 Pt at 2.76 to 2.80", "Pt60": "9 Pt at 2.76 to 2.80", "Pt61": "9 Pt at 2.76 to 2.82", "Pt64": "Cl65 2.70, 9 Pt at 2.78 to 2.82", "Cl65": "H66 1.34, Pt64 2.70", "H66": "Cl65 1.34"}, "bader_charges_e": {"Pt49": -0.06, "Pt55": -0.05, "Pt56": -0.05, "Pt60": -0.05, "Pt61": -0.13, "Pt64": 0.03, "Cl65": -0.28, "H66": 0.32}, "work_function_eV": 5.67, "dipole_e_Å": 0.09}, {"state": "the path's end", "is": "a minimum", "energy_eV": 0.91, "lengths_Å": {"H66–Cl65": 1.3, "H66–Pt55": 5.63, "H66–Pt56": 5.55, "H66–Pt60": 3.45, "Cl65–Pt49": 3.85, "Cl65–Pt61": 3.72, "Cl65–Pt64": 2.76}, "stiff_vibrations_per_cm": [2699], "bonded_neighbours_Å": {"Pt49": "9 Pt at 2.76 to 2.80", "Pt55": "9 Pt at 2.77 to 2.79", "Pt56": "9 Pt at 2.76 to 2.79", "Pt60": "9 Pt at 2.76 to 2.79", "Pt61": "9 Pt at 2.76 to 2.80", "Pt64": "Cl65 2.76, 9 Pt at 2.78 to 2.81", "Cl65": "H66 1.30, Pt64 2.76", "H66": "Cl65 1.30"}, "bader_charges_e": {"Pt49": -0.06, "Pt55": -0.06, "Pt56": -0.05, "Pt60": -0.06, "Pt61": -0.11, "Pt64": 0.01, "Cl65": -0.26, "H66": 0.32}, "work_function_eV": 5.56, "dipole_e_Å": 0.16}, {"state": "the surface after the step", "is": "a minimum", "bonded_neighbours_Å": {"Pt49": "9 Pt at 2.78 to 2.79", "Pt55": "9 Pt at 2.78 to 2.79", "Pt56": "9 Pt at 2.78 to 2.79", "Pt60": "9 Pt at 2.78 to 2.79", "Pt61": "9 Pt at 2.78 to 2.79", "Pt64": "9 Pt at 2.78 to 2.79"}, "bader_charges_e": {"Pt49": -0.05, "Pt55": -0.05, "Pt56": -0.05, "Pt60": -0.05, "Pt61": -0.05, "Pt64": -0.05}, "work_function_eV": 5.82, "dipole_e_Å": 0.0}, {"state": "the leaving gas", "is": "a molecule of HCl", "lengths_Å": {"H66–Cl65": 1.28}, "stiff_vibrations_per_cm": [2971], "bonded_neighbours_Å": {"Cl65": "H66 1.28", "H66": "Cl65 1.28"}, "bader_charges_e": {"Cl65": -0.29, "H66": 0.29}, "homo_lumo_gap_eV": {"r²SCAN+rVV10": 7.77}}]}, "structures": {"about": "Positions in Å of the reacting groups and the atoms that hold them, with the vacuum along +z. The slab is periodic in its plane, so two bonded atoms may be printed a cell apart. The minima and saddles are r²SCAN+rVV10's.", "the path's start": "Pt49 11.11 6.45 12.76; Pt52 12.60 4.06 12.79; Pt55 5.55 1.59 12.80; Pt56 4.21 4.00 12.80; Pt60 6.89 3.99 12.81; Pt61 8.31 6.44 12.95; Pt63 11.10 1.48 12.79; Pt64 9.61 4.06 12.79; Cl65 11.11 3.21 14.55; H66 8.30 6.49 14.49", "the saddle": "Pt49 11.13 6.40 12.78; Pt52 12.52 3.98 12.78; Pt55 5.56 1.58 12.79; Pt56 4.18 3.99 12.79; Pt60 6.94 3.98 12.77; Pt61 8.34 6.40 12.82; Pt63 11.13 1.56 12.79; Pt64 9.74 3.97 12.82; Cl65 9.45 4.46 15.46; H66 8.87 5.49 14.83", "the path's end": "Pt49 11.11 6.42 12.78; Pt52 12.51 4.00 12.78; Pt55 5.55 1.59 12.79; Pt56 4.17 4.00 12.79; Pt60 6.93 4.00 12.78; Pt61 8.33 6.41 12.79; Pt63 11.12 1.58 12.79; Pt64 9.72 3.99 12.82; Cl65 9.57 4.26 15.57; H66 8.97 5.36 15.21"}, "notes_on_the_results": {"doubts": ["The program warned of the electronic state or energy of the surface before the step (unconfirmed nonmagnetic state).", "The program warned of the electronic state or energy of the path's start (unconfirmed nonmagnetic state).", "The program warned of the electronic state or energy of the saddle (unconfirmed nonmagnetic state).", "The program warned of the electronic state or energy of the path's end (unconfirmed nonmagnetic state).", "The program warned of the electronic state or energy of the surface after the step (unconfirmed nonmagnetic state)."]}, "run_times": ["search for the lowest product with the learned potential PET-MAD and D3(BJ), 2 runs (66 atoms): 115 to 154 s each on 16 vCPUs (AMD EPYC, Intel Xeon).", "first guesses at the step's saddles with the learned potential PET-MAD and D3(BJ), 2 runs (66 atoms): 132 to 364 s each on 16 vCPUs (AMD EPYC, Intel Xeon).", "relaxations with a learned potential, and not DFT, 2 runs (64 to 66 atoms): 2 to 29 s each on one shared H100.", "checks of the proposed structures with the learned potential PET-MAD and D3(BJ), 3 runs (66 atoms): 13 to 59 s each on 8 vCPUs (AMD EPYC, Intel Xeon).", "r²SCAN+rVV10 relaxation in our DFT code, with the learned potential PET-MAD choosing the steps, 9 runs (64 to 66 atoms): 132 to 782 s each on 16 vCPUs (AMD EPYC, Intel Xeon).", "r²SCAN+rVV10 single point in our DFT code, with a search for lower electronic states, 12 runs (64 to 66 atoms): 1,340 to 3,092 s each on 16 vCPUs (AMD EPYC, Intel Xeon, Intel Xeon 6975P-C).", "r²SCAN+rVV10 relaxation of a molecule in our DFT code, with the learned potential PET-MAD choosing the steps, 2 runs (2 atoms): 18 to 34 s each on 8 vCPUs (AMD EPYC, Intel Xeon).", "r²SCAN+rVV10 single point of a molecule in our DFT code, with a search for lower electronic states, 2 runs (2 atoms): 18 to 39 s each on 8 vCPUs (AMD EPYC 9755, Intel Xeon).", "search for the step's paths with the learned potential PET-MAD and D3(BJ) (66 atoms): 2,099 s on 16 vCPUs (AMD EPYC).", "searches for saddles and their ends with a learned potential, and not DFT, 3 runs (66 atoms): 9 to 178 s each on one shared H100.", "turning groups about their bonds, with no energies: 2 s on 4 vCPUs (Intel Xeon).", "r²SCAN+rVV10 search for saddles and their ends in our DFT code, with the learned potential PET-MAD choosing the steps (66 atoms): 3,117 s on 16 vCPUs (AMD EPYC).", "rev-vdW-DF2 single point of a molecule in our DFT code, with a search for lower electronic states (2 atoms): 23 s on 8 vCPUs (AMD EPYC 9755).", "RPBE single point of a molecule in our DFT code, with a search for lower electronic states (2 atoms): 9 s on 8 vCPUs (AMD EPYC 9755).", "rev-vdW-DF2 single point in our DFT code, with a search for lower electronic states (66 atoms): 398 s on 16 vCPUs (AMD EPYC).", "RPBE single point in our DFT code, with a search for lower electronic states (66 atoms): 760 s on 16 vCPUs (Intel Xeon).", "rev-vdW-DF2 single points on 4 structures in our DFT code, with a search for lower electronic states (66 atoms): 3,287 s on 16 vCPUs (Intel Xeon).", "RPBE single points on 4 structures in our DFT code, with a search for lower electronic states (66 atoms): 1,323 s on 16 vCPUs (AMD EPYC).", "r²SCAN+rVV10 force constants by finite differences in our DFT code, 5 runs (64 to 66 atoms): 1,397 to 5,144 s each on 16 vCPUs (AMD EPYC, Intel Xeon, Intel Xeon 6975P-C).", "r²SCAN+rVV10 force constants by finite differences in our DFT code (2 atoms): 32 s on 8 vCPUs (AMD EPYC 9755)."]}